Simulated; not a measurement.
{"formula": "Mn3Ni4Al", "space_group": "I4/mmm", "property": "magnetic ground state among collinear orders", "method": {"name": "r²SCAN", "program": "dft", "known_error": "On metals of V to Ni other than oxides and halides in our tests, it told rightly whether a magnet has a net moment or is an antiferromagnet in 82 of 96, made strong magnets' net moments 14% too large on average, and gave moments to 13 of 22 that have no magnetic order. Its competing phases and elements may have used any of our builds. Put on one zero, their energies agreed within 0.13 meV per atom in nine of ten, but about one magnetic run in fifty ended in another state."}, "notes": ["The moments are spins alone, and a site's is that within a sphere whose radius is about 0.4 of its atom's shortest bond.", "A label such as Mn1 counts that element's sites, in the structure's order.", "Moments that are too large can reverse the polarisation's sign, as they do in iron.", "In our tests r²SCAN made most magnetic metals' net moments too large, a few by over half. A weak moment can be several times too large, and even a large one may not be real.", "r²SCAN's large moments on Mn made several metals' volumes over 5% too large in our tests."], "caution": "Some of these results are doubtful; see the notes after them.", "structure": {"cell": {"a": 4.01, "c": 12.147}, "sites": [["Mn", "2a", 0, 0, 0], ["Mn", "4e", 0, 0, 0.2513], ["Ni", "8g", 0, 0.5, 0.124], ["Al", "2b", 0, 0, 0.5]], "relaxed_in": "r²SCAN", "starting_structure": "a calculated one from the Alexandria database"}, "values": {"magnetic_order": "ferromagnetic", "kind_of_order_is_decided_in_this_method": true, "net_moment_μB_per_formula_unit": 14.23, "magnetisation_T": 1.7, "site_moments_μB": {"Mn1": 3.66, "Mn2": 3.74, "Ni": 0.79, "Al": -0.05}, "spin_polarisation_at_fermi_level_percent": -19, "list_of_orders": [{"order": "parallel spins", "energy_meV_per_magnetic_atom": 0}, {"order": "spins opposed in none of the Mn2–Mn2 pairs at 2.84 Å, half of the Mn1–Mn2 pairs at 3.04 Å and none of the Mn1–Mn1 pairs at 4.02 Å", "energy_meV_per_magnetic_atom": 42}, {"order": "spins opposed in all of the Mn2–Mn2 pairs at 2.84 Å, all of the Mn1–Mn2 pairs at 3.04 Å and none of the Mn1–Mn1 pairs at 4.02 Å", "energy_meV_per_magnetic_atom": 57}]}, "ground_state": {"method": "r²SCAN", "program": "dft", "energy_above_hull_meV_per_atom": 15}, "notes_on_the_results": {"notes": ["By their coarse meshes of k-points, the list's energies can be several meV off.", "The polarisation is averaged over about 0.1 eV, and is negative since it favours the minority spin.", "This is the lowest state found from 11 collinear starts. The list's distances and energies, per Mn or Ni atom, are from rougher runs with fewer k-points, on the structure relaxed from parallel spins. With the two compared states relaxed and with the full k-points, the best other state lies 42 meV per Mn or Ni atom higher. The list leaves out further states, from +59 up."]}}